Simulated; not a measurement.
{"formula": "Sc4Ag2GaAl", "space_group": "R-3m", "property": "relaxed structure and formation energy", "method": {"name": "r²SCAN", "program": "dft", "known_error": "On alloys and other crystals with few anions or none in our tests, it missed measured formation enthalpies by 0.05 eV per atom and volumes by 1.5% on average. Its competing phases and elements may have used any of our builds. Put on one zero, their energies agreed within 0.13 meV per atom in nine of ten, but about one magnetic run in fifty ended in another state."}, "notes": ["A learned potential took the relaxation's first steps, and DFT finished it. No distortion of lower symmetry was looked for, except any that an order of spins or orbitals brings, so the crystal may be unstable against one.", "The hull is built from a list of measured and predicted phases of these elements, in the same method. Most of those were relaxed by a learned potential and then loosely by DFT, which in a few left the potential's cell as it was.", "In our tests the cohesive energies of 22 transition metals missed by 0.4 eV per atom on average, and a compound carries its elements' errors in proportion.", "The states at the Fermi level are averaged over about 0.1 eV.", "A label such as Sc1 counts that element's sites, in the structure's order.", "The formation energy is relative to hcp Sc (ferromagnetic in r²SCAN, unlike the real metal; the moments lower that metal by about 40 meV per Sc atom), fcc Ag, α-Ga and fcc Al.", "Our list of phases has no other structure of this formula, so none was compared."], "values": {"formation_energy_eV_per_atom": -0.438, "energy_above_hull_meV_per_atom": 5, "cohesive_energy_eV_per_atom": 3.97, "band_gap_eV": 0.0, "states_at_fermi_level_per_eV_per_atom": 0.57, "unenhanced_sommerfeld_coefficient_mJ_per_K2_per_mol_of_atoms": 1.35, "density_g_per_cm3": 5.19, "volume_Å3_per_atom": 19.67, "magnetic_order": "none", "dimensions_of_bonding": 3, "is_polar": false, "nearest_neighbours_Å": {"Sc–Ag": 2.87, "Sc–Ga": 2.88, "Sc–Al": 2.97}, "neighbours": {"Sc1": "4 Ag (1 at 2.87 and 3 at 2.88 Å), 1 Ga at 2.88 Å, 3 Al at 2.97 Å and 6 Sc (3 at 3.39 and 3 at 3.48 Å)", "Sc2": "3 Ga at 2.93 Å, 1 Al at 3.00 Å, 4 Ag (3 at 3.02 and 1 at 3.05 Å) and 6 Sc (3 at 3.35 and 3 at 3.39 Å)", "Ag": "8 Sc at 2.87 to 3.05 Å and 3 Al at 3.32 Å", "Ga": "8 Sc (2 at 2.88 and 6 at 2.93 Å) [cube]", "Al": "8 Sc (6 at 2.97 and 2 at 3.00 Å) and 6 Ag at 3.32 Å"}, "shortest_distances_of_other_pairs_Å": {"Ag–Ga": 3.49}, "lowest_mixture_of_other_formulas": [{"formula": "Sc3Ag2Al", "space_group": "Cmmm", "share_of_atoms": 0.375, "formation_energy_eV_per_atom": -0.342, "structure_is_by_analogy": true}, {"formula": "Sc3Ga2", "space_group": "I4/mcm", "share_of_atoms": 0.312, "formation_energy_eV_per_atom": -0.643, "structure_is_from": "the Materials Project"}, {"formula": "ScAg2", "space_group": "I4/mmm", "share_of_atoms": 0.188, "formation_energy_eV_per_atom": -0.292, "structure_is_from": "the Materials Project"}, {"formula": "ScAl", "space_group": "Pbam", "share_of_atoms": 0.125, "formation_energy_eV_per_atom": -0.479, "structure_is_from": "OQMD"}], "energy_above_that_mixture_meV_per_atom": 5}, "structure": {"cell": {"a": 4.807, "c": 23.588}, "sites": [["Sc", "6c", 0, 0, 0.1222], ["Sc", "6c", 0, 0, 0.3729], ["Ag", "6c", 0, 0, 0.2438], ["Ga", "3a", 0, 0, 0], ["Al", "3b", 0, 0, 0.5]], "relaxed_in": "r²SCAN", "before_relaxation": {"source": "a calculated one from the Alexandria database", "space_group": "R-3m", "cell": {"a": 4.831, "c": 23.662}, "sites": [["Sc", "6c", 0, 0, 0.1229], ["Sc", "6c", 0, 0, 0.3733], ["Ag", "6c", 0, 0, 0.2452], ["Ga", "3a", 0, 0, 0], ["Al", "3b", 0, 0, 0.5]]}}, "notes_on_the_results": {"notes": ["No lower state came from starting with parallel or opposed spins."]}, "run_times": {"relaxation_and_ground_state": ["The learned potential PET-MAD, first guess at the structure, which DFT may not use (8 atoms): 9 s on 4 vCPUs (AMD EPYC).", "r²SCAN single point, 11 runs: from 7 s (8 atoms, 242 k-points, light settings) to 24 s (16 atoms, 121 k-points, spin-polarised, light settings) on 4 vCPUs (AMD EPYC), summing to 2.6 min.", "r²SCAN relaxation (8 atoms, 256 k-points, 4 steps): 19 s on 4 vCPUs (AMD EPYC).", "r²SCAN single point with band energies (8 atoms, 256 k-points, bands at 154 k-points): 9 s on 16 vCPUs (AMD EPYC).", "Together these used 15 vCPU-minutes."]}}